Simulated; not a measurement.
{"formula": "ZnInAlTe2Se2", "space_group": "P1", "property": "Pockels effect", "method": {"name": "r²SCAN perturbation theory for χ⁽²⁾, the Raman tensors and the Born charges, and r²SCAN+rVV10 finite displacements for the vibrations at Γ, in a clamped cell at 0 K and at low optical frequency", "program": "The DFT code, with our own scripts for combining those by Veithen, Gonze and Ghosez's formula", "known_error": "In our tests on ten bulk crystals with gaps over 1.5 eV in r²SCAN, a main entry was typically 16% from the measured one and 0.6 to 1.3 times it, but three or four times off against films of AlN and GaN, and other entries were rougher."}, "notes": ["r is in Voigt's notation, with x along a, y along b and z normal to both. Symmetry gives the entries that aren't listed, and all change sign in the inverted crystal.", "Each largest value is over all polarisations of the light and directions of the field. The field's sense, which isn't given, is the one that makes r positive, and its parts' signs follow that.", "A field E changes the refractive index n by −n³rE/2.", "The electrons' and the ions' parts are given for the six largest entries only.", "The values leave out spin–orbit coupling.", "The remaining notes are on the crystal's structure and ground state.", "The gap in r²SCAN+rVV10 is typically 20 to 30% too narrow, by our tests.", "With spin–orbit coupling a gap in r²SCAN+rVV10 is usually too narrow, so it needn't be nearer the real one than the gap without."], "structure": {"cell": {"a": 5.735, "b": 5.843, "c": 7.154, "alpha": 112.98, "beta": 113.24, "gamma": 90.08}, "sites": [["Zn", "1a", 0, 0, 0], ["In", "1a", 0.2698, 0.7639, 0.4976], ["Al", "1a", 0.4985, 0.5338, 0.9952], ["Te", "1a", 0.0924, 0.167, 0.7368], ["Te", "1a", 0.8464, 0.37, 0.2586], ["Se", "1a", 0.3969, 0.8993, 0.2369], ["Se", "1a", 0.6493, 0.6235, 0.7569]], "relaxed_in": "r²SCAN+rVV10", "starting_structure": "a calculated one from the Open Quantum Materials Database"}, "values": {"largest_r_pm_per_V": 6.01, "largest_n3r_pm_per_V": 117, "largest_n3r_over_the_permittivity_along_the_field_pm_per_V": 11.2, "of_the_largest_r": {"light_polarised": "at θ = 59° from z and φ = 41° from x", "field": "at θ = 45° from z and φ = 40° from x", "electrons_part_pm_per_V": 4.79, "ions_part_pm_per_V": 1.22, "clamped_permittivity_along_the_field": 10.5, "vibrations_that_give_most": [{"frequency_cm-1": 100, "part_pm_per_V": 1.02, "kinetic_energy": "60% on Se and 21% on In"}, {"frequency_cm-1": 173, "part_pm_per_V": -0.59, "kinetic_energy": "48% on Te and 47% on In"}, {"frequency_cm-1": 196, "part_pm_per_V": 0.35, "kinetic_energy": "54% on Se, 24% on In and 15% on Zn"}]}, "r_pm_per_V": {"r63": 4.63, "r52": 3.72, "r41": 3.66, "r11": 0.87, "r53": 0.78, "r42": -0.69, "r43": 0.66, "r23": -0.64, "r32": 0.6, "r51": 0.58, "r31": 0.55, "r22": 0.55, "r13": 0.51, "r21": 0.45, "r62": 0.36, "r33": -0.23, "r12": 0.2, "r61": 0.15}, "electrons_parts_pm_per_V": {"r63": 3.56, "r52": 3.56, "r41": 3.47, "r11": 0.55, "r53": 0.39, "r42": -0.67}, "ions_parts_pm_per_V": {"r63": 1.07, "r52": 0.16, "r41": 0.19, "r11": 0.32, "r53": 0.4, "r42": -0.02}, "refractive_indices_for_light_polarised": {"at θ = 70° from z and φ = 170° from x": 2.676, "at θ = 49° from z and φ = 62° from x": 2.69, "at θ = 47° from z and φ = −81° from x": 2.746}}, "ground_state": {"method": "r²SCAN+rVV10", "program": "dft", "energy_above_hull_meV_per_atom": 53, "magnetic_order": "none"}, "notes_on_the_results": {"notes": ["The electrons' response keeps r²SCAN's own gap, which is about 1.8 eV on its k-mesh, though a mesh can miss the band edges. The cell is clamped, as above its acoustic resonances, so the part that a piezoelectric strain adds is left out.", "The product n³r is largest for about the same light and field as r.", "The ratio of n³r to the clamped permittivity along the field is largest for about the same light and field as r."]}, "run_times": {"this_property": ["r²SCAN DFPT Raman tensors and χ⁽²⁾ with their ground state (7 atoms, 4×4×4 k-mesh, 448-point k-mesh for the density and further k-points of its own for the field's response): 10 min on 16 vCPUs (Intel Xeon).", "r²SCAN+rVV10 finite-difference Γ-point phonons with their ground state (7 atoms, 96 k-points): 2.6 min on 16 vCPUs (Intel Xeon).", "r²SCAN DFPT permittivity and Born charges with their ground state (7 atoms, 96 k-points, 294-point k-mesh for the density and further k-points of its own for the field's response): 2.1 min on 16 vCPUs (Intel Xeon).", "Together these used 4.0 vCPU-hours."]}}